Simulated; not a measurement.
{"formula": "Ba3Ag2", "space_group": "I4/mmm", "property": "optical response and colour of a metal", "method": {"name": "r²SCAN+rVV10", "program": "dft", "known_error": "In our tests on 21 metals, its reflectance near 633 nm missed the measured one by 4 percentage points in the median, but by 19 to 28 in copper, TiN and AuAl₂, and in an earlier test by 38 in VN."}, "notes": ["The spectrum is that of independent particles, without local fields or spin–orbit coupling. The free electrons' damping isn't calculated, but taken as 0.1 eV. The transitions between bands are smeared by 0.1 eV, and their lifetimes, which would smooth peaks and dips, are left out.", "A reflectance is a flat surface's at normal incidence, and the colour is that of its mirror reflection in daylight. They and ε are means over polarisations. The film is free-standing and has that mean ε, and the sunlight is AM1.5G. The sphere is far smaller than the wavelength, and a value for a range is a mean over photon energy. The dip is the lowest clear local minimum from 390 to 750 nm, and its place is only rough.", "r²SCAN+rVV10 puts the filled d bands of Ag too high, so any transitions from them begin too low, in a true metal by some tenths of an eV. Local fields would change ε most for light polarised perpendicular to its layers.", "The lowest plasmon is taken as the first energy at which ε₁ rises through zero with an ε₂ under 2, or under 5 if that zero is sharp. The strongest peak of energy loss can lie far higher."], "values": {"unscreened_plasma_energy_of_free_electrons_eV": 3.37, "least_unscreened_plasma_energy_over_polarisations_eV": 3.23, "polarisation_of_plasmon_and_onset": "none, as they are those of the mean ε", "lowest_plasmon_eV": 6.84, "interband_onset_eV": null, "reflectance_percent": {"450 nm": 47, "550 nm": 32, "633 nm": 38, "650 nm": 41}, "permittivity_at_633_nm": {"ε1": -0.99, "ε2": 6.4}, "dip_in_reflectance": {"wavelength_nm": 530, "reflectance_percent": 30}, "interband_ε2": {"0.5 eV": 35, "0.75 eV": 27, "1 eV": 18, "1.25 eV": 15, "1.5 eV": 11, "2 eV": 6.4, "3 eV": 7.9, "5 eV": 3.7}, "plasmonic_quality_−ε1/ε2_at_633_nm": 0.15, "colour_CIELAB": {"L*": 65, "a*": 12, "b*": -14, "C*": 18}, "sunlight_absorbed_by_an_opaque_piece_percent": 48, "daylight_through_a_10_nm_film_percent": 51, "width_of_hyperbolic_range_eV": 0.0, "absorption_of_a_small_sphere_in_water_um2_per_um3": {"400 to 700 nm": 27, "700 to 1350 nm": 12}, "mean_interband_ε2_from_800_to_2500_nm": 21}, "structure": {"cell": {"a": 4.081, "c": 23.189}, "sites": [["Ba", "2a", 0, 0, 0], ["Ba", "4e", 0, 0, 0.1701], ["Ag", "4e", 0, 0, 0.412]], "relaxed_in": "r²SCAN+rVV10", "starting_structure": "a calculated one from the Alexandria database"}, "ground_state": {"method": "r²SCAN+rVV10", "program": "dft", "energy_above_hull_meV_per_atom": 16, "magnetic_order": "none"}, "notes_on_the_results": {"notes": ["The free electrons' plasma energy is 3.37 eV (3.4 across c and 3.2 along c). The mean ε₁ first rises through zero at 2.08 eV, but with an ε₂ of 6.7 that is too damped to count as a plasmon. The lowest zero that is sharp, or has little loss, is the plasmon at 6.84 eV. By axis, the lowest plasmons are: 6.90 eV (a zero at 2.19 eV is too damped) across c and 4.71 eV (a zero at 2.00 eV is too damped) along c.", "Up to 8 eV, the mean ε₂ of the transitions between bands has local peaks of 11 at 2.7 eV, 3.7 at 5.0 eV and 1.9 at 7.1 eV. It is already over 1 at 0.3 eV, the lowest energy that is looked at, so no onset is given. A clear window, in which it stays under 1 just above the plasmon, is looked for only where the plasmon lies under 5 eV.", "At 633 nm, depending on the polarisation, it reflects 40% across c and 35% along c, a contrast of 5 points.", "Between 0.5 and 5 eV, a small sphere of it in water absorbs with its most prominent peak at 4.19 eV, where its cross-section for each volume is 93 μm² per μm³ and ε is −1.8 + 3.7i for the polarisation that absorbs most. The sphere's plasmon needs ε₁ near −3.5 and a small ε₂.", "From 2.00 eV to 2.19 eV, ε₁ is negative for one polarisation and positive for another, and that is the widest of several such stretches. But to count as hyperbolic it has to be larger in size than ε₂ in both, and no such range is 0.05 eV wide. Within that stretch it comes nearest at 2.03 eV, where ε is −0.75 + 7.2i across c and 0.54 + 5.2i along c.", "The remaining notes are on the crystal's structure and ground state.", "Another structure of this formula, one from the Materials Project in space group R-3, lies 10 meV per atom below the crystal."]}, "run_times": {"this_property": ["r²SCAN+rVV10 single point with independent-particle optics (5 atoms, 324 k-points, 162-point k-mesh for the optics, 103 bands, k·p interpolation between the k-points): 57 s on 4 vCPUs (AMD EPYC)."]}}